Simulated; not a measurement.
{"formula": "Rb2Bi(IO3)5", "space_group": "Aem2", "property": "band gap", "method": {"name": "HSE06, without phonons or spin–orbit coupling, but for the values that name the coupling", "program": "dft", "known_error": "In our tests on 56 compounds of Tl, Pb or Bi, HSE06 without spin–orbit coupling missed the measured gap by 0.5 eV on average, and was usually too wide."}, "notes": ["The change that spin–orbit coupling makes to the gap is from HSE06 made self-consistent with it.", "HSE06's band edges weren't searched for again with the coupling, so its gap with that may really be narrower.", "In our tests on 16 gaps under 4 eV, HSE06 with the coupling was 0.2 eV narrower than measured on average, and it can be 1 eV narrower in an ionic crystal.", "Coordinates of k are in the reciprocal axes of the conventional cell."], "caution": "The crystal's structure or ground state is in some doubt; see the notes after the results.", "values": {"band_gap_eV": 4.29, "gap_type": "indirect, but nearly direct", "valence_top_at": "Γ", "conduction_bottom_at": "zone-boundary point k = (0, 1, 0)", "least_direct_gap_eV": 4.31, "least_direct_gap_at": "Γ", "band_gap_with_spin_orbit_eV": 3.93, "least_direct_gap_with_spin_orbit_eV": 3.95}, "structure": {"cell": {"a": 8.251, "b": 23.518, "c": 8.299}, "sites": [["Rb", "4a", 0, 0, 0], ["Rb", "4c", 0.4777, 0.25, 0.0111], ["Bi", "4b", 0.5, 0, 0.4098], ["I", "4c", 0.0565, 0.25, 0.4608], ["I", "8d", 0.2394, 0.134, 0.7696], ["I", "8d", 0.2708, 0.1065, 0.2589], ["O", "4c", 0.0984, 0.25, 0.677], ["O", "8d", 0.0658, 0.0813, 0.2434], ["O", "8d", 0.1868, 0.1647, 0.9635], ["O", "8d", 0.1947, 0.1929, 0.4072], ["O", "8d", 0.2832, 0.0619, 0.8388], ["O", "8d", 0.3141, 0.0816, 0.464], ["O", "8d", 0.3788, 0.0425, 0.1773], ["O", "8d", 0.4416, 0.1632, 0.7517]], "relaxed_in": "r²SCAN", "starting_structure": "a measured one from the Crystallography Open Database"}, "ground_state": {"method": "r²SCAN", "program": "dft", "energy_above_hull_meV_per_atom": 0, "band_gap_eV": 3.44, "band_gap_with_spin_orbit_eV": 3.11, "magnetic_order": "none"}, "notes_on_the_results": {"notes": ["At their nearest, the two edges' k-points lie 0.27 Å⁻¹ apart.", "The remaining notes are on the crystal's structure and ground state.", "The ground state's band edges weren't searched for again with spin–orbit coupling, so its gap with that may be too wide."]}, "run_times": {"this_property": ["HSE06 single point with band energies, 2 runs (46 atoms): 59 s (6 k-points, bands at 2 k-points) and 2.6 min (15 k-points, bands at 6 k-points) on 32 vCPUs (Intel Xeon).", "HSE06+SOC single point with band energies (46 atoms, 6 k-points, bands at 2 k-points): 8.6 min on 32 vCPUs (Intel Xeon).", "Together these used 6.5 vCPU-hours."]}}